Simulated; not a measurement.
{"formula": "Na2ZnInF8", "space_group": "P2/m", "property": "electric field gradients and quadrupole couplings", "method": {"name": "r²SCAN", "program": "dft", "known_error": "In our tests on 74 crystals, none a known magnet or with a U, 83 quadrupole couplings lay typically 10% from the measured ones, but small ones can be far off, and in four salts with nearly degenerate d orbitals Fe's Mössbauer splittings were mostly 1.6 to 3 times too large."}, "notes": ["The gradients are for atoms at rest. Vzz is the tensor's principal value of largest size. A coupling is the size of eQVzz/h, for the isotope's tabulated quadrupole moment Q (Stone, IAEA, INDC(NDS)-0833, 2021). A site's number counts its element's sites in the structure's order.", "Spin–orbit coupling is left out, which can move the gradients at and beside In. In our tests it moved some heavy elements' by next to nothing, and Bi's in Bi₂Se₃ by over half.", "The gradients are those of the magnetic state, whose order, uneven filling of the orbitals or slight distortion can give a site a gradient or an asymmetry that the structure's symmetry forbids. Where it makes a site's atoms differ, the largest is given. An NQR line leaves out the hyperfine field of that order, which would split it.", "The remaining notes are on the crystal's structure and ground state.", "r²SCAN can choose the wrong magnetic order, or give one to a crystal that really has none."], "caution": "Some of these results are doubtful; see the notes after them.", "structure": {"cell": {"a": 4.978, "b": 6.491, "c": 4.976, "beta": 91.82}, "sites": [["Na", "2i", 0, 0.2448, 0], ["Zn", "1g", 0.5, 0, 0.5], ["In", "1h", 0.5, 0.5, 0.5], ["F", "2m", 0.2319, 0, 0.2406], ["F", "2n", 0.2054, 0.5, 0.2135], ["F", "4o", 0.322, 0.2379, 0.685]], "relaxed_in": "r²SCAN", "starting_structure": "a calculated one from the Alexandria database"}, "values": {"sites": {"Na": {"Vzz_1e21_V_per_m2": -0.3, "asymmetry": 0.2, "isotope": "23Na", "quadrupole_coupling_size_MHz": 0.764, "highest_NQR_line_MHz": 0.385}, "Zn": {"Vzz_1e21_V_per_m2": 7.94, "asymmetry": 0.05, "isotope": "67Zn", "quadrupole_coupling_size_MHz": 23.4, "highest_NQR_line_MHz": 7.02}, "In": {"Vzz_1e21_V_per_m2": 13.8, "asymmetry": 0.84, "Vzz_axis": "at 90° to its shortest bond (to F)", "isotope": "115In", "quadrupole_coupling_size_MHz": 258, "highest_NQR_line_MHz": 40.5}, "F1": {"Vzz_1e21_V_per_m2": 20.9, "asymmetry": 0.06}, "F2": {"Vzz_1e21_V_per_m2": 9.56, "asymmetry": 0.01}, "F3": {"Vzz_1e21_V_per_m2": -9.14, "asymmetry": 0.88}}}, "ground_state": {"method": "r²SCAN", "program": "dft", "energy_above_hull_meV_per_atom": 40, "magnetic_order": "antiferromagnetic"}, "notes_on_the_results": {"notes": ["By Löwdin's projections, In's p orbital along the axis of Vzz holds 0.29 electrons, and the two across it 0.34 each on average. These counts move charge from anions to cations, so they compare only between sites with like neighbours, and to about 0.03 electron. In our tests an imbalance of under 0.2 electron followed the gradient poorly.", "Where the asymmetry is near 1, Vzz's sign and axis say little.", "The remaining notes are on the crystal's structure and ground state.", "The crystal's structure is within 0.1 Å of space group Cmmm.", "Where a spin is spread over several atoms, as here, the gap in r²SCAN was typically about half of HSE06's in our tests."]}, "run_times": {"this_property": ["r²SCAN single point with electric field gradients (24 atoms, 120 k-points, spin-polarised): 51 s on 16 vCPUs (Intel Xeon).", "r²SCAN single point (24 atoms, 120 k-points, spin-polarised): 51 s on 16 vCPUs (Intel Xeon).", "Together these used 27 vCPU-minutes."]}}